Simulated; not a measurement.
{"formula": "PbS", "space_group": "Fm-3m", "property": "a dopant's or impurity's charge states, levels and formation energy", "of": {"defect": "Ir on Pb's site"}, "series": ["Guests on Pb's site in PbS (Fm-3m)", "Ir on Pb's site in different crystals"], "results": {"r²SCAN+rVV10": {"method": {"name": "r²SCAN+rVV10 supercell at one k-point, searched from several starting structures in PBEsol, corrected for its size, and set against HSE06's band edges, with the energies of the states that are stable or nearly so from a larger supercell of 128 atoms at four k-points", "program": "VASP 6.6.1 for the supercells and the alignment of the band edges, and our DFT code for the host's permittivities, gap in HSE06 and competing phases, with our own scripts for the search, the relaxations and the size correction", "known_error": "As it's run here, against 33 measured levels of 4d and 5d metals on a site (21 in Si or Ge), this method was 0.18 eV off on average, or 14% of the gap (35% at worst), and mostly too high, where guessing mid-gap is 26% off. Any that it didn't find in the gap (5) count as at its edge. That passed our mark. For impurities of all sorts it missed our pass mark in Ge, since it lacked over a fifth of the levels and it often mistook the change from one guest to another: 29 levels were 24% of the gap off on average, and mostly too high. The tests of the method as it's run here weren't blind: the calculation, and our rules for which values count, were refined after results on those cases had been seen, though nothing was fitted to them. Formation energies were checked only for 8 interstitial 3d metals in Si, and were 0.43 eV (16%) from measured ones on average, and mostly too low.", "formation_energies": "They are VASP's, all raised by 0.03 eV, which is our DFT code's difference from it on single points at a charge of +1, each with its own elements. That is because VASP's PAW files here are lighter."}, "values": {"host_band_gap_in_HSE06_eV": 0.8, "stable_charges": [1, -3], "further_charges_may_be_stable": true, "transition_levels": [{"charges": "+1/-3", "above_valence_band_eV": 0.8, "below_conduction_band_eV": 0.0}], "formation_energy_with_fermi_level_at_valence_band_top_eV": {"+3": 2.0, "+2": 1.72, "+1": 1.53, "-1": 3.55, "-2": 4.14, "-3": 4.74}, "formation_energy_with_fermi_level_in_mid_gap_eV": 1.93, "growth_for_these_energies": {"favours_the_defect": "most", "chemical_potentials_from_elements_at_0_K_eV": {"Ir": 0.0, "Pb": -0.47}, "in_equilibrium_with": ["elemental Ir", "solid PbIr₄S₈ (structure by analogy)"]}, "capture_of_a_carrier": {"check_of_the_relaxation_energy": {"method": "r²SCAN+rVV10 in VASP, on its own structures, corrected for each cell's size", "in_the_first_supercell_at_one_k_point_eV": 0.47, "in_128_atoms_with_four_k_points_eV": 0.48}, "charge_before": -3, "captures": "hole", "zero_phonon_line_eV": 0.6, "relaxation_energy_eV": 0.47, "mean_phonon_energy_meV": null, "huang_rhys_factor": null, "classical_barrier_to_nonradiative_capture_eV": null, "emission_peak_if_radiative_eV": null, "emission_width_at_300_K_eV": null}}, "bader_charges": {"method": "Bader's partition of r²SCAN+rVV10's density in our DFT code, on VASP's structures and spins, in units of e. They are usually much smaller than formal charges.", "by_the_cell's_charge": {"+1": {"guest": 0.65, "atom_that_it_replaces": 1.06, "nearest_neighbours": [{"element": "S", "count": 6, "mean_charge": -0.89, "in_the_perfect_crystal": -1.06}]}, "−3": {"guest": -0.37, "atom_that_it_replaces": 1.06, "nearest_neighbours": [{"element": "Pb", "count": 1, "mean_charge": 0.86, "in_the_perfect_crystal": 1.06}, {"element": "S", "count": 2, "mean_charge": -0.93, "in_the_perfect_crystal": -1.06}]}}}, "second_code": {"method": "Our DFT code repeated the stable states in r²SCAN+rVV10 as single points on VASP's structures and spins, with its own PAW files and its own energies of the elements. It then searched each for a lower electronic state, with the spin free and the atoms held. The structures, the band edges, any change in a larger supercell and any hydrogen-like estimate are taken from the first calculation, so those aren't checked.", "levels_above_valence_band": {"(+1/−3)": {"VASP_eV": 0.8, "dft_eV": 0.79, "difference_as_percent_of_the_gap": -1.7}}, "formation_energy_from_the_elements_in_mid_gap": {"VASP_eV": 2.37, "dft_eV": 2.4, "difference_as_percent": 1.2}, "search_by_charge": {"+1": "It found no state more than 0.05 eV lower.", "−3": "It found no state more than 0.05 eV lower."}}}, "HSE06": {"method": {"name": "HSE06 supercell at one k-point, with the atoms relaxed from where r²SCAN+rVV10 left them after a search in PBEsol, and corrected for its size, with r²SCAN+rVV10's changes of energy in a larger supercell of 128 atoms at four k-points", "program": "Our DFT code, after the semilocal runs in VASP 6.6.1, with our own scripts for the search, the relaxations and the size correction", "known_error": "As it's run here, against 33 measured levels of 4d and 5d metals on a site (21 in Si or Ge), this method was 0.12 eV off on average, or 10% of the gap (32% at worst), and mostly too high, where guessing mid-gap is 26% off. Any that it didn't find in the gap (6) count as at its edge. That passed our mark. For impurities of all sorts it missed our pass mark in Ge, since it lacked over a fifth of the levels and it often mistook the change from one guest to another: 30 levels were 24% of the gap off on average, and mostly too high. The tests of the method as it's run here weren't blind: the calculation, and our rules for which values count, were refined after results on those cases had been seen, though nothing was fitted to them."}, "values": {"host_band_gap_eV": 0.8, "stable_charges": [1, 0], "transition_levels": [{"charges": "+1/0", "rests_on": "a hydrogen-like model with r²SCAN's band mass", "above_valence_band_eV": 0.8, "below_conduction_band_eV": 0.0, "kind": "shallow donor"}]}}, "DD-RSH-CAM": {"method": {"name": "DD-RSH-CAM supercell at one k-point, with the atoms relaxed from where r²SCAN+rVV10 left them after a search in PBEsol, and corrected for its size, with r²SCAN+rVV10's changes of energy in a larger supercell of 128 atoms at four k-points", "program": "Our DFT code, after the semilocal runs in VASP 6.6.1, with our own scripts for the search, the relaxations and the size correction", "known_error": "As it's run here, against 31 measured levels of 4d and 5d metals on a site (21 in Si or Ge), this method was 0.17 eV off on average, or 13% of the gap (32% at worst), and mostly too high, where guessing mid-gap is 25% off. Any that it didn't find in the gap (6) count as at its edge. That passed our mark. It gave no value for 2 more. For impurities of all sorts it missed our pass mark in Ge, since it lacked over a fifth of the levels and it often mistook the change from one guest to another: 30 levels were 23% of the gap off on average, and mostly too high. The tests of the method as it's run here weren't blind: the calculation, and our rules for which values count, were refined after results on those cases had been seen, though nothing was fitted to them."}, "values": {"host_band_gap_eV": 0.59, "stable_charges": [1, 0], "transition_levels": [{"charges": "+1/0", "rests_on": "a hydrogen-like model with r²SCAN's band mass", "above_valence_band_eV": 0.59, "below_conduction_band_eV": 0.0, "kind": "shallow donor"}]}}}, "agreement": "The functionals r²SCAN+rVV10, HSE06 and DD-RSH-CAM agree that this defect can turn positive (a donor level), but not on whether it can also turn negative (an acceptor level): in r²SCAN+rVV10 it is stable at a charge of +1 and −3; in HSE06 and DD-RSH-CAM at +1 and 0. A level counts here however deep it is, and needn't dope the crystal. Further charges may be stable in r²SCAN+rVV10. The one level that can be compared is (+1/0): HSE06 and DD-RSH-CAM make it shallow by the same hydrogen-like model, and differ by under 1% of the gap. These results aren't independent: the hybrids start from r²SCAN+rVV10's structures and spins, or from each other's, and try no other charge, and r²SCAN+rVV10 takes HSE06's band edges.", "formation_energy_from_the_elements_in_mid_gap": {"about": "The guest comes from its element at 0 K, and any atom that it replaces returns to its own, so no compound limits their chemical potentials. The Fermi level is in the middle of HSE06's gap, and each method has its own lowest charge there. The elements have r²SCAN's structures and magnetic orders in each method, but for weak moments and moves worth under 0.05 eV, and any change that r²SCAN found in a larger supercell is added in each. Unless it's noted otherwise, the r²SCAN and rev-vdW-DF2 values are VASP's, shifted by our DFT code's difference from it on single points in r²SCAN. The HSE06 value comes from the same code and supercells as its levels, with no dispersion forces. The rev-vdW-DF2 value comes from single points in VASP on r²SCAN's structures and spins, at each charge within 0.5 eV of the lowest in r²SCAN. HSE06's and rev-vdW-DF2's formation energies haven't been checked against measurements. HSE06's value rests on elemental Ir, and a hybrid is poorly suited to a metal with partly filled d bands.", "r²SCAN+rVV10": {"program": "VASP, shifted towards our DFT code", "charge": 1, "energy_eV": 2.4}, "HSE06": {"program": "our DFT code", "charge": 1, "energy_eV": 1.73, "by_charge_with_fermi_level_at_valence_band_top_eV": {"+1": 1.33}}, "rev-vdW-DF2": {"program": "VASP, shifted towards our DFT code", "charge": 1, "energy_eV": 2.33}, "agreement": {"on_the_sign": "they agree", "spread_eV": 0.67, "spread_as_percent_of_the_mean_size": 31}}, "explaining_quantities": {"about": "These are for the first supercell, and the charges that came out stable, except those whose energy is only an estimate. Each functional relaxes from the last one's structure, and stops once it's predicted to gain under 8 meV more (16 in r²SCAN, after its first step), so distances may be a few hundredths of an Å off its own minimum, or still the last one's. One k-point can split bonds that should be equal, by as much as 6% for a soft centre in a narrow gap, and so a splitting of that size doesn't show a real distortion. A guest's move off its site may be false too. Orbitals are Kohn–Sham ones at the supercell's one k-point, which misses the band edges, and count from that functional's own valence-band top with no correction for the cell's charge, so they aren't transition levels. The nearest atoms needn't all be bonded.", "host_band_edges_on_r²SCAN+rVV10's_structure_with_the_mean_potentials_aligned": {"r²SCAN+rVV10": {"valence_band_top_eV": 0.0, "conduction_band_bottom_eV": 0.6}, "HSE06": {"valence_band_top_eV": -0.15, "conduction_band_bottom_eV": 0.66}}, "host_static_permittivity_in_r²SCAN_principal_values": [217.1, 217.1, 217.1], "r²SCAN+rVV10": {"moments_and_shares": "within VASP's atomic spheres", "nearest_atoms_of_the_replaced_atom_Å": {"S": [2.97, 2.97, 2.97, 2.97, 2.97, 2.97]}, "by_charge": {"+1": {"nearest_atoms_Å": {"S": [2.45, 2.46, 2.47, 2.47, 2.47, 2.48]}, "guest_off_its_site_Å": 0.01, "largest_move_of_a_host_atom_Å": 0.52, "the_cell's_moment_μB": 0, "highest_filled_orbital": {"eV": -0.16, "percent_on_the_guest": 29}, "lowest_empty_orbital": {"eV": 0.77, "percent_on_the_guest": 22}}, "-3": {"nearest_atoms_Å": {"S": [2.31, 2.31, 3.48], "Pb": [2.63, 2.92, 3.01]}, "guest_off_its_site_Å": 1.96, "largest_move_of_a_host_atom_Å": 0.45, "the_cell's_moment_μB": 0, "highest_filled_orbital": {"eV": 0.1, "percent_on_the_guest": 53}, "lowest_empty_orbital": {"eV": 0.97, "percent_on_the_guest": 7}}}}, "HSE06": {"moments_and_shares": "Hirshfeld's and Voronoi's, in our DFT code", "nearest_atoms_of_the_replaced_atom_Å": {"S": [2.97, 2.97, 2.97, 2.97, 2.97, 2.97]}, "by_charge": {"+1": {"nearest_atoms_Å": {"S": [2.41, 2.42, 2.44, 2.44, 2.44, 2.45]}, "guest_off_its_site_Å": 0.01, "largest_move_of_a_host_atom_Å": 0.56, "the_cell's_moment_μB": 0, "highest_filled_orbital": {"eV": -0.26, "percent_on_the_guest": 13}, "lowest_empty_orbital": {"eV": 1.07, "percent_on_the_guest": 6}}}}, "DD-RSH-CAM": {"moments_and_shares": "Hirshfeld's and Voronoi's, in our DFT code", "nearest_atoms_of_the_replaced_atom_Å": {"S": [2.97, 2.97, 2.97, 2.97, 2.97, 2.97]}, "by_charge": {"+1": {"nearest_atoms_Å": {"S": [2.41, 2.42, 2.44, 2.44, 2.44, 2.45]}, "guest_off_its_site_Å": 0.01, "largest_move_of_a_host_atom_Å": 0.56, "the_cell's_moment_μB": 0, "highest_filled_orbital": {"eV": -0.35, "percent_on_the_guest": 8}, "lowest_empty_orbital": {"eV": 0.89, "percent_on_the_guest": 6}}}}}, "structure": {"host": {"relaxed_in": "r²SCAN+rVV10", "relaxed_by": "our DFT code", "cell": {"a": 5.942}, "sites": [["Pb", "4a", 0, 0, 0], ["S", "4b", 0.5, 0.5, 0.5]], "starting_structure": "a measured one from the Crystallography Open Database"}, "defect_in_r²SCAN+rVV10": {"supercell_vectors_Å": [[8.913, 0.0, -8.913], [0.0, 8.913, -8.913], [8.913, 8.913, 0.0]], "the_16_nearest_atoms_from_the_guest_by_charge_Å": {"+1": [["S", 0.0, 2.45, 0.0], ["S", -0.01, -2.46, -0.01], ["S", 0.03, -0.01, 2.47], ["S", 2.47, -0.01, 0.02], ["S", -2.47, -0.02, -0.03], ["S", -0.04, -0.01, -2.48], ["Pb", 0.01, 2.93, 2.91], ["Pb", 2.91, 2.94, 0.01], ["Pb", -0.01, 2.94, -2.91], ["Pb", -2.91, 2.94, -0.01], ["Pb", 0.0, -2.94, -2.91], ["Pb", -2.91, -2.95, 0.0], ["Pb", 2.93, -2.95, 0.01], ["Pb", 0.01, -2.95, 2.93], ["Pb", -2.94, -0.01, 2.95], ["Pb", -2.95, -0.01, -2.94]], "-3": [["S", 1.63, 1.58, 0.4], ["S", -1.56, -1.64, 0.42], ["Pb", 1.85, -1.81, 0.42], ["Pb", -1.1, -1.34, -2.35], ["Pb", 1.42, 1.18, -2.37], ["S", -1.42, 1.48, -2.81], ["S", 1.7, -1.72, -2.84], ["Pb", -1.25, -1.48, 3.29], ["Pb", 1.59, 1.34, 3.27], ["S", -1.38, 1.45, 3.33], ["S", 1.63, -1.68, 3.27], ["Pb", -4.34, -1.43, 0.36], ["Pb", 1.56, 4.4, 0.34], ["S", -4.43, 1.51, 0.31], ["S", -1.45, 4.45, 0.31], ["Pb", -1.34, -4.57, 0.35]]}}}, "notes": {"on all the methods": ["Charges from +3 to −3 were calculated, in a supercell of 54 atoms whose images lie 12.6 Å apart. There, at one mean-value k-point, away from Γ, VASP relaxed 94 defect structures with PBEsol, and then, with r²SCAN+rVV10, the best at each charge that the defect held. A relaxation stops, often at its first step in the second functional, once it is predicted to gain under 4 meV more in the first or 8 meV in the second (16 after its first step), and that gain is counted. One that runs out of steps may have up to 50 meV left. The size correction (after Kumagai and Oba) uses a static permittivity of over 200. Of the structures in PBEsol, 56 began from random distortions, at charges of +3, +2, +1, −1, −2 and −3, and five of these came to no usable end. Where PBEsol left other forms near the best there, the lowest few were relaxed in r²SCAN+rVV10 too. Last, nine in PBEsol began from the best structure of a nearby charge. That stage, with its finds carried to nearby charges, lowered the first supercell's own state by 0.11 eV at −3. Since the first supercell's size can decide between close structures, four more of them, at charges of −2 and −3, were relaxed in r²SCAN+rVV10 in a larger one too. No clearly lower state came of that.", "Only the nearest neighbours are listed, so longer bonds may be left out.", "Every value leaves out spin–orbit coupling, which in r²SCAN+rVV10 narrows the host's gap by 0.48 eV (82%). It is strong in the 5d shell of Ir, so any level or spin that involves that shell is less sure.", "The host was relaxed with its symmetry kept. On a coarser k-mesh that both codes took, VASP's gap with the supercell's PAW files differs from our DFT code's in HSE06 by +0.011 eV (+1.4%), and in DD-RSH-CAM by +0.051 eV (+8.7%). The conduction-band bottom is set by our DFT code's gap, so depths below it from VASP's cells would change by as much against VASP's own.", "DD-RSH-CAM's share of exact exchange comes from the electronic permittivity in r²SCAN, and wasn't made self-consistent. Fitted to the screening in the random-phase approximation on r²SCAN's bands, its inverse range is 1.22 Å⁻¹.", "Spin–orbit coupling closes the host's gap in r²SCAN, or nearly does, and may invert its bands, so that gap's change may understate how far the edges move.", "The search can still miss a lower structure. In 91 settled defects of a random sample, twelve further random starting structures at each charge that they held lowered the least energy at some Fermi level by over 0.1 eV in 11, in r²SCAN's first supercell. The median of those falls was 0.4 eV (17% of the gap), and the largest 1.9 eV. Counting unstable charges too, 27 of 424 states fell by over 0.1 eV. This record's values include no such further random structures.", "At a charge of −3, the stage with random starts replaced the search's earlier state, for a gain of under 0.5 eV. That earlier state may not have gone on to any larger supercell or hybrid, where it could be the lower. ", "To scale any error here, 0.1 eV is 12% of this crystal's gap in HSE06. The tests and other runs of ours that the methods' notes cite mostly used earlier builds of the programs."], "on r²SCAN+rVV10": ["Aligned by the mean electrostatic potential, HSE06's valence-band top lies 0.15 eV below r²SCAN+rVV10's, and its conduction-band bottom 0.06 eV above r²SCAN+rVV10's, whose gap is 0.60 eV with the supercell's settings. Unless it is said below, a deep level stays put while those edges move, so its depth changes by that edge's shift.", "With r²SCAN+rVV10, VASP also relaxed the states that are stable or nearly so in a larger supercell, of 128 atoms whose images lie 16.8 Å apart, and corrected them likewise. That changed their energies by +0.14 eV at +3, +0.01 eV at +2, −0.04 eV at +1, +0.16 eV at 0, +0.25 eV at −1, +0.24 eV at −2 and +0.21 eV at −3. In that cell they and the perfect crystal were last relaxed with four k-points in place of one, which by itself changed their energies by up to 0.04 eV, except that a state with a trapped or a widely spread carrier kept one, and takes that change from a state without it. The results include those changes, while the structures and the relaxation that follows a capture are the first cell's. Any other charge takes the change of the nearest one that was repeated. Counting from the valence-band top, the first cell alone gave (+1/−3) at 0.74 eV.", "The level (+1/−3) takes more than one electron at once (negative U), and there the charge 0 lies 0.00 eV higher by a hydrogen-like estimate, −1 lies 0.42 eV higher and −2 lies 0.20 eV higher.", "At a charge of +1, it has 6 S at 2.45 to 2.48 Å, where Pb had 6 S at 2.97 Å. At a charge of −3, it has 2 S at 2.31 Å and 1 Pb at 2.63 Å, where Pb had 6 S at 2.97 Å (of which 4 S are now 3.48 to 4.69 Å away), and lies 2.0 Å off the site.", "At a charge of −1 it or the atoms near it can rearrange, but the best such structure that was found misses being stable by 0.42 eV where it comes nearest: it has 3 S at 2.24 to 2.35 Å, where Pb had 6 S at 2.97 Å (of which 3 S are now 3.98 to 4.41 Å away), and lies 1.5 Å off the site.", "At a charge of −3 the defect can capture a hole from the valence-band top, which frees 0.60 eV. The atoms then move, by 14.2 amu^½ Å in mass-weighted distance, and give 0.47 eV to phonons, so the emission peaks at 0.13 eV. Of that relaxation, 0.15 eV is the correction for the cell's size, mostly for the ions' polarisation beyond it. The motion and its forces are only those within the cell. Any error in HSE06's gap passes into these energies. So this capture's relaxation probably includes a step from one well to another, which one pair of parabolas doesn't describe, and no phonon energy, Huang–Rhys factor, barrier or width is given. This capture is at the level (−2/−3), 0.60 eV above the valence-band top and 0.21 eV below the conduction-band bottom. That isn't among the levels above, since the state at a charge of −2 misses being stable by 0.20 eV where it comes nearest. In that state, with one unpaired electron and 69% of the atoms' spin on one Ir, it has 3 S at 2.28 to 2.41 Å, where Pb had 6 S at 2.97 Å (of which 3 S are now 4.06 to 4.34 Å away), and lies 1.5 Å off the site. This isn't the light of a transition within Ir's own d or f shells, which wasn't calculated. By these energies so much of what the capture frees goes to phonons that it would hardly give light, so its peak is only for information. In our tests of an earlier version of this method in GaN, emission peaks were 0.15 to 0.9 eV too low, or 4 to 26% of its gap.", "Where Ir has a partly filled d or f shell, its levels are less sure, since r²SCAN misplaces such a shell. That near the conduction-band bottom, and at so high a charge, (+1/−3) may not lie in the gap at all, given the error of the correction for the cell's size. No sure result came of the search for a distortion that traps an electron at a charge of +3, so a lower state at a charge of +2 may have been missed.", "At a charge of +3 and +2, where it isn't stable, the last carriers may be the band's own, which only so small a cell holds near the defect.", "The chemical potentials rest on energies at 0 K in r²SCAN+rVV10, by our DFT code, of the elements, the host and any competing phases, each relaxed within its symmetry and searched for lower magnetic states in small cells. Those phases were picked from lists of known and predicted crystals by earlier calculations and learned potentials' estimates, so one may have been missed. Unmeasured cells that seem to be only the host with a little of the guest weren't counted.", "The potentials depend on a compound of which our lists have no measured structure. If it isn't really so stable, the defect would usually cost less.", "At a charge of −3 it has moved so far that it is really an interstitial beside a vacancy."], "on HSE06": ["Our DFT code then relaxed the perfect cell and ten of the defect's structures in HSE06, on the same lattice but without dispersion forces. The perfect cell's atoms hardly moved. The valence-band top is the perfect cell's highest level, moved by HSE06's step from its k-point to the true top, and the gap of 0.8 eV is HSE06's by our DFT code.", "At each structure's end our DFT code searched for a lower electronic state, with the net spin free. The atoms were held in that search, so it can miss a state that is lower only once they have moved. At a charge of 0 the state that counts is that search's, with one unpaired electron, and lies 0.33 eV below the state with three unpaired electrons from which the search began, which is part of its gain on relaxing.", "With r²SCAN+rVV10, VASP also relaxed the states that are stable or nearly so in a larger supercell, of 128 atoms whose images lie 16.8 Å apart, and corrected them likewise. That changed their energies by +0.14 eV at +3, +0.01 eV at +2, −0.04 eV at +1, +0.16 eV at 0, +0.25 eV at −1, +0.24 eV at −2 and +0.21 eV at −3. In that cell they and the perfect crystal were last relaxed with four k-points in place of one, which by itself changed their energies by up to 0.04 eV, except that a state with a trapped or a widely spread carrier kept one, and takes that change from a state without it. HSE06 wasn't run in that cell, and its energies at those charges are given the same changes. Any other charge takes the change of the nearest one that was repeated.", "As the Fermi level rises through the gap, the defect's charge goes from +1 to 0. (+1/0) is shallow: no deeper state of its electron was found, and a hydrogen-like model with a calculated band mass of 0.19 free-electron masses binds it by under 0.01 eV. No negative state was found to be stable in the gap (though the crossing (+1/−3) lies only 0.03 eV inside the conduction band).", "Counting from the valence-band top, the study from r²SCAN+rVV10's energies, in the same gap, has (+1/−3) at 0.80 eV.", "At a charge of +1, it has 6 S at 2.41 to 2.45 Å, where Pb had 6 S at 2.97 Å.", "At a charge of −3 it can rearrange, but the best such structure that was found misses being stable by 0.12 eV where it comes nearest: it has 2 S at 2.29 Å and 1 Pb at 2.63 Å, where Pb had 6 S at 2.97 Å (of which 4 S are now 3.50 to 4.74 Å away), and lies 2.0 Å off the site.", "The defect's own relaxation in HSE06 gained 0.04 eV at +3, 0.05 eV at +2, 0.04 eV at +1, 0.36 eV at 0, 0.04 eV at −1, 0.04 eV at −2 and 0.02 eV at −3.", "Where Ir has a partly filled d or f shell, its levels are less sure, since its starting structures and spins come from semilocal functionals, and a hybrid too can misplace such a shell. No sure result came of the search for a distortion that traps an electron at a charge of +3, so a lower state at a charge of +2 may have been missed.", "A shallow level's depth isn't the hybrid's own, since the model takes the mass and permittivity that the study in r²SCAN used."], "on DD-RSH-CAM": ["Our DFT code then relaxed the perfect cell and ten of the defect's structures in DD-RSH-CAM, on the same lattice but without dispersion forces. The perfect cell's atoms hardly moved. The valence-band top is the perfect cell's highest level, moved by DD-RSH-CAM's step from its k-point to the true top, and the gap of 0.6 eV is DD-RSH-CAM's by our DFT code. DD-RSH-CAM's share of exact exchange falls from 100% at short range to 7% at long range, which is the inverse of the crystal's electronic permittivity, and is half way between at 0.4 Å.", "At each structure's end our DFT code searched for a lower electronic state, with the net spin free. The atoms were held in that search, so it can miss a state that is lower only once they have moved. At a charge of 0 the state that counts is that search's, with one unpaired electron, and lies 0.24 eV below the state with three unpaired electrons from which the search began, which is part of its gain on relaxing.", "With r²SCAN+rVV10, VASP also relaxed the states that are stable or nearly so in a larger supercell, of 128 atoms whose images lie 16.8 Å apart, and corrected them likewise. That changed their energies by +0.14 eV at +3, +0.01 eV at +2, −0.04 eV at +1, +0.16 eV at 0, +0.25 eV at −1, +0.24 eV at −2 and +0.21 eV at −3. In that cell they and the perfect crystal were last relaxed with four k-points in place of one, which by itself changed their energies by up to 0.04 eV, except that a state with a trapped or a widely spread carrier kept one, and takes that change from a state without it. DD-RSH-CAM wasn't run in that cell, and its energies at those charges are given the same changes. Any other charge takes the change of the nearest one that was repeated.", "As the Fermi level rises through the gap, the defect's charge goes from +1 to 0. (+1/0) is shallow: no deeper state of its electron was found, and a hydrogen-like model with a calculated band mass of 0.19 free-electron masses binds it by under 0.01 eV. No negative state was found to be stable in the gap (though the crossing (+1/−3) lies only 0.13 eV inside the conduction band).", "Counting from the valence-band top, the study from r²SCAN+rVV10's energies, in HSE06's gap of 0.8 eV, has (+1/−3) at 0.80 eV. That puts (+1/−3) 0.00 eV below HSE06's conduction-band bottom.", "At a charge of +1, it has 6 S at 2.41 to 2.45 Å, where Pb had 6 S at 2.97 Å.", "At a charge of −3 it can rearrange, but the best such structure that was found misses being stable by 0.52 eV where it comes nearest: it has 2 S at 2.29 Å and 1 Pb at 2.63 Å, where Pb had 6 S at 2.97 Å (of which 4 S are now 3.51 to 4.74 Å away), and lies 2.0 Å off the site.", "The defect's own relaxation in DD-RSH-CAM gained 0.03 eV at +3, 0.04 eV at +2, 0.03 eV at +1, 0.28 eV at 0, 0.04 eV at −1, 0.03 eV at −2 and 0.02 eV at −3.", "Where Ir has a partly filled d or f shell, its levels are less sure, since its starting structures and spins come from semilocal functionals, and a hybrid too can misplace such a shell. No sure result came of the search for a distortion that traps an electron at a charge of +3, so a lower state at a charge of +2 may have been missed.", "A shallow level's depth isn't the hybrid's own, since the model takes the mass and permittivity that the study in r²SCAN used."]}, "run_times": ["HSE06 single point, with a search for lower states, in our DFT code (54 atoms): 217 s on 8 vCPUs (AMD EPYC).", "HSE06 relaxation, with a search for lower states, in our DFT code, 11 runs (54 atoms): 83 to 2,079 s each on 8 vCPUs (AMD EPYC, Intel Xeon).", "HSE06 band edges of the host in our DFT code (2 atoms): 6 s on 16 vCPUs (AMD EPYC).", "DD-RSH-CAM single point, with a search for lower states, in our DFT code (54 atoms): 267 s on 8 vCPUs (AMD EPYC).", "DD-RSH-CAM relaxation, with a search for lower states, in our DFT code, 11 runs (54 atoms): 235 to 2,926 s each on 8 vCPUs (AMD EPYC, Intel Xeon).", "DD-RSH-CAM band edges of the host in our DFT code (2 atoms): 12 s on 16 vCPUs (Intel Xeon).", "HSE06 single point of a reference in our DFT code, 2 runs (1 atoms): 13 to 16 s each on 8 vCPUs (AMD EPYC, Intel Xeon).", "r²SCAN+rVV10 single point, with a search for lower states, in our DFT code, 3 runs (54 atoms): 64 to 134 s each on 8 vCPUs (AMD EPYC, Intel Xeon).", "r²SCAN+rVV10 single point of a reference in our DFT code, 2 runs (1 atoms): 3 to 10 s each on 8 vCPUs (AMD EPYC, Intel Xeon)."]}